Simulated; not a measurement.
{"formula": "Co6NiRh", "space_group": "P-6m2", "property": "relaxed structure and formation energy", "method": {"name": "r²SCAN", "program": "dft", "known_error": "On magnetic metals in our tests, it missed measured formation enthalpies by 0.08 eV per atom and volumes by 2% on average. Its competing phases and elements may have used any of our builds. Put on one zero, their energies agreed within 0.13 meV per atom in nine of ten, but about one magnetic run in fifty ended in another state."}, "notes": ["A learned potential took the relaxation's first steps, and DFT finished it. No distortion of lower symmetry was looked for, except any that an order of spins or orbitals brings, so the crystal may be unstable against one.", "The hull is built from a list of measured and predicted phases of these elements, in the same method. Most of those were relaxed by a learned potential and then loosely by DFT, which in a few left the potential's cell as it was.", "In our tests the cohesive energies of 22 transition metals missed by 0.4 eV per atom on average, and a compound carries its elements' errors in proportion.", "The states at the Fermi level are averaged over about 0.1 eV.", "A label such as Co1 counts that element's sites, in the structure's order.", "The formation energy is relative to ferromagnetic fcc Co (lower in r²SCAN than its usual form), ferromagnetic fcc Ni and fcc Rh.", "Our list of phases has no other structure of this formula, so none was compared.", "r²SCAN puts the magnetic metals Cr, Fe and Co too low in energy beside many of their compounds, so one that has been made can seem unstable, most of all where that element is among its competing phases. In our tests, the formation energies of CoSb, Co₂P, Zr₂Co, HfCo₂, FeGe, FeSi and Cr₃Si lay about 0.1 to 0.2 eV per atom above measured ones, but those of Pt's alloys with Cr or Fe (CrPt₃, FePt, FePt₃ and Fe₃Pt) lay about as far below.", "The calculation leaves out spin–orbit coupling, which is strong on Rh, and can change or remove the moments, and with them the order and any gap.", "r²SCAN can give a metal moments that are too large, or that the real one lacks, and can choose the wrong order."], "structure": {"cell": {"a": 5.049, "c": 4.042}, "sites": [["Co", "3j", 0.5067, 0.4933, 0], ["Co", "3k", 0.8321, 0.1679, 0.5], ["Ni", "1a", 0, 0, 0], ["Rh", "1d", "1/3", "2/3", 0.5]], "relaxed_in": "r²SCAN", "before_relaxation": {"source": "a calculated one from the Alexandria database", "space_group": "P-6m2", "cell": {"a": 5.102, "c": 4.067}, "sites": [["Co", "3j", 0.5071, 0.4929, 0], ["Co", "3k", 0.8322, 0.1678, 0.5], ["Ni", "1a", 0, 0, 0], ["Rh", "1d", "1/3", "2/3", 0.5]]}}, "values": {"formation_energy_eV_per_atom": 0.012, "energy_above_hull_meV_per_atom": 31, "cohesive_energy_eV_per_atom": 4.79, "band_gap_eV": 0.0, "states_at_fermi_level_per_eV_per_atom": 0.83, "unenhanced_sommerfeld_coefficient_mJ_per_K2_per_mol_of_atoms": 1.96, "density_g_per_cm3": 9.59, "volume_Å3_per_atom": 11.15, "magnetic_order": "ferromagnetic", "kind_of_order_is_decided_in_this_method": true, "net_moment_μB_per_formula_unit": 12.36, "dimensions_of_bonding": 3, "is_polar": false, "nearest_neighbours_Å": {"Co–Co": 2.42, "Co–Ni": 2.5, "Co–Rh": 2.52}, "neighbours": {"Co1": "8 Co (2 at 2.42, 4 at 2.47 and 2 at 2.63 Å), 2 Ni at 2.53 Å and 2 Rh at 2.53 Å [anticuboctahedron]", "Co2": "8 Co (4 at 2.47, 2 at 2.51 and 2 at 2.54 Å), 2 Ni at 2.50 Å and 2 Rh at 2.52 Å [anticuboctahedron]", "Ni": "12 Co (6 at 2.50 and 6 at 2.53 Å) [anticuboctahedron]", "Rh": "12 Co (6 at 2.52 and 6 at 2.53 Å) [anticuboctahedron]"}, "shortest_distances_of_other_pairs_Å": {"Ni–Rh": 3.55}, "lowest_mixture_of_other_formulas": [{"formula": "Co3Ni", "space_group": "P6_3/mmc", "share_of_atoms": 0.5, "formation_energy_eV_per_atom": -0.021, "structure_is_from": "the Materials Project"}, {"formula": "Co7Rh6", "space_group": "R-3m", "share_of_atoms": 0.271, "formation_energy_eV_per_atom": -0.029, "structure_is_from": "our own calculations"}, {"formula": "Co", "share_of_atoms": 0.229}], "energy_above_that_mixture_meV_per_atom": 31}, "run_times": {"relaxation_and_ground_state": ["The learned potential PET-OMat, first guess at the structure, which DFT may not use (8 atoms): 12 s on 4 vCPUs (AMD EPYC).", "r²SCAN single point, 13 runs (8 atoms): from 12 s (150 k-points, spin-polarised) to 59 s (640 k-points, spin-polarised, light settings) on 4 vCPUs (AMD EPYC), summing to 5.4 min.", "r²SCAN single point, 7 runs (16 atoms, spin-polarised): from 13 s to 34 s (both of those: 320 k-points, light settings) on 16 vCPUs (AMD EPYC), summing to 2.3 min.", "r²SCAN relaxation, 6 runs (spin-polarised): from 12 s (8 atoms, 576 k-points, 2 steps) to 42 s (16 atoms, 320 k-points, 7 steps) on 16 vCPUs, summing to 2.4 min.", "r²SCAN single point with band energies (8 atoms, 1,200 k-points, bands at 209 k-points, spin-polarised): 23 s on 16 vCPUs (AMD EPYC).", "Together these used 1.7 vCPU-hours."]}}